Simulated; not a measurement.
{"formula": "Y(TeO3)F", "space_group": "P2_1/m", "property": "effective masses", "method": {"name": "r²SCAN without spin–orbit coupling or phonons, as the bare bands' conductivity masses, averaged over each edge's carriers at 300 K", "program": "The DFT code and BoltzTraP2 26.3.1", "known_error": "In our tests against HSE06 with spin–orbit coupling, r²SCAN's mean masses were 8% off for the electrons of 12 semiconductors and 13% off for the holes of nine, which were mostly too light."}, "notes": ["A carrier's mass is the harmonic mean over directions.", "The distance to the next band is the least at one k-point, among the states within 0.1 eV of the edge.", "Coordinates of k are in the reciprocal axes of the conventional cell.", "The remaining notes are on the crystal's structure and ground state.", "The gap in r²SCAN is typically 20 to 30% too narrow, by our tests."], "structure": {"cell": {"a": 4.41, "b": 7.089, "c": 6.786, "beta": 93.32}, "sites": [["Y", "2e", 0.0398, 0.25, 0.1215], ["Te", "2e", 0.79, 0.25, 0.6444], ["O", "2e", 0.0749, 0.25, 0.4563], ["O", "4f", 0.0482, 0.5681, 0.1777], ["F", "2e", 0.5379, 0.25, 0.126]], "relaxed_in": "r²SCAN", "starting_structure": "a calculated one, made by putting other elements into a structure from the Materials Project or the Crystallography Open Database and relaxing it with the learned potential PET-OMat"}, "values": {"electron_mass_mₑ": 1.5, "electron_masses_by_direction_mₑ": {"along b": 1.1, "at 24° from [101]": 1.2, "along [10−1]": 4.5}, "electron_density_of_states_mass_mₑ": 1.8, "effective_density_of_conduction_states_at_300_K_per_cm3": 6e+19, "conduction_bottom_at": "zone-boundary point k = (0.5, 0, −0.5)", "distance_to_the_next_conduction_band_eV": 1.45, "hole_mass_mₑ": 2.2, "hole_masses_by_direction_mₑ": {"along a": 0.89, "normal to the ab plane": 4.9, "along b": 21}, "hole_density_of_states_mass_mₑ": 6.3, "effective_density_of_valence_states_at_300_K_per_cm3": 4e+20, "valence_top_at": "near k = (0.5, 0.29, 0)", "distance_to_the_next_valence_band_eV": 0.0}, "ground_state": {"method": "r²SCAN", "program": "dft", "energy_above_hull_meV_per_atom": 26, "magnetic_order": "none"}, "run_times": {"this_property": ["r²SCAN single point with band energies, 5 runs (12 atoms, 48 k-points): from 7 s (bands at 80 k-points) to 17 s (bands at 320 k-points) on 16 vCPUs (AMD EPYC), summing to 57 s.", "BoltzTraP2, band interpolation and Boltzmann transport (12 atoms, 3 bands, 594 irreducible k-points): 5 s on 4 vCPUs (AMD EPYC).", "Together these used 16 vCPU-minutes."]}}